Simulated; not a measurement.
{"formula": "Ti3P2S8", "space_group": "P-3m1", "property": "magnetocrystalline anisotropy and orbital moments", "method": {"name": "r²SCAN with spin–orbit coupling, in the projected form, by second variation, summed by tetrahedra, without the spins' canting", "program": "dft", "known_error": "On 20 ferromagnetic metals in our tests, given their measured structures and orders, it had the measured easy direction for 16 and the anisotropy constant within a factor of two for 10, but another order can reverse its sign. r²SCAN has no unique form for spins that can tilt. On 60 random magnets with small cells, in the DFT code but with smearing, older PAW data and coarser k-meshes, the spin–orbit part in its multicollinear form, which we trust less, differed from the projected form's by a median of 21%, and had the other sign for 6."}, "notes": ["The anisotropy is for 0 K, and includes the dipolar energy. We haven't tested the orbital moments against measurements.", "An element's sites are numbered as they come in the structure.", "The remaining notes are on the crystal's structure and ground state.", "Without a U, r²SCAN+rVV10 can turn an insulating sulfide or selenide with moments into a metal, as r²SCAN did GaV₄S₈ in our tests, though most such metals had no gap in HSE06 either.", "r²SCAN+rVV10 can give a metal moments that are too large, or that the real one lacks, and can choose the wrong order."], "values": {"anisotropy_constant_MJ_per_m3": -0.016, "anisotropy_energy_meV_per_magnetic_atom": -0.0099, "easy_plane_at_right_angles_to": "c", "direction_is_clear_of_the_k_point_error": true, "spin_magnetisation_T": 0.08, "orbital_moments_μB": {"spins along c": {"Ti": -0.009}, "spins along a": {"Ti": -0.01}}}, "structure": {"cell": {"a": 6.932, "c": 7.063}, "sites": [["Ti", "3e", 0.5, 0, 0], ["P", "2d", "1/3", "2/3", 0.3465], ["S", "2d", "1/3", "2/3", 0.8092], ["S", "6i", 0.1725, 0.8275, 0.2159]], "relaxed_in": "r²SCAN+rVV10", "starting_structure": "a calculated one from the Open Quantum Materials Database"}, "ground_state": {"method": "r²SCAN+rVV10", "program": "dft", "energy_above_hull_meV_per_atom": 128, "magnetic_order": "ferromagnetic"}, "notes_on_the_results": {"notes": ["Spin–orbit coupling is added to the collinear state by second variation. In r²SCAN the spin moments within atomic spheres are Ti 0.56, S1 −0.04 μB.", "The spins lie in the plane at right angles to c. Along c they cost 0.0099 meV per magnetic atom more, so K = −0.0163 MJ/m³, to within about 0.0005 from the k-points and how they are summed.", "In meV per magnetic atom, the energy along a less that along c is made of −0.0076 from spin–orbit coupling in second variation with smearing, −0.0006 from removing the smearing and −0.0018 from the dipolar fields between the atoms (without a sample's shape). Half the change in each element's spin–orbit energy is Ti −0.0071, P +0.0004, S −0.0008. That splits what two elements cause together equally between them, and would add up to the first part if second order were exact.", "Orbital moments are means over a site's atoms, projected on orthogonalised (Löwdin) atomic orbitals, in second variation, and positive where parallel to the atom's spin.", "The anisotropy field 2|K|/M would be 0.52 T, but no field, magnetic hardness or energy product is given as a value where μ₀M is under 0.2 T.", "The dipolar part is summed over the spin density of the run without spin–orbit coupling. It leaves out each atom's field on itself, taking an atom to be all the points that lie nearest to it. With touching spheres as the atoms, it would be −0.0016 meV per magnetic atom, in place of −0.0018.", "In its projected form, r²SCAN sees the spin density only along the direction that is being tested, so a tilt of the spins away from that direction has no exchange field. Symmetry lets the spins cant when they lie along some of these directions. The projected form leaves out the energy of that canting, which can exceed the whole anisotropy, and reverse its sign.", "The finest k-mesh has 1,152 points. The directions' energies are summed on it by tetrahedra, which have no smearing but converge more slowly with the k-mesh. The density, the spin and orbital moments and the elements' shares have a Gaussian smearing of 0.1 eV. The PAW data and the cutoff, of 396 eV, are the defaults of the DFT code."]}, "run_times": {"this_property": ["r²SCAN single point (13 atoms, 144 k-points, spin-polarised): 12 s on 4 vCPUs (Intel Xeon).", "NumPy and SciPy, dipolar sum over the spin density: 8 s on 4 vCPUs (Intel Xeon).", "r²SCAN single point with force-theorem magnetic anisotropy, continued from the converged state (13 atoms, 144 k-points, 1,152-point k-mesh for the non-self-consistent bands, spin-polarised): 2.0 min on 4 vCPUs (Intel Xeon).", "Together these used 9.3 vCPU-minutes."]}}